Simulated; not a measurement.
{"formula": "NiRh3Se8", "space_group": "C2/m", "property": "magnetic ground state among collinear orders", "method": {"name": "r²SCAN+rVV10", "program": "dft", "known_error": "On metals of V to Ni other than oxides and halides in our tests, it told rightly whether a magnet has a net moment or is an antiferromagnet in 82 of 96, made strong magnets' net moments 14% too large on average, and gave moments to 13 of 22 that have no magnetic order. Its competing phases and elements may have used any of our builds. Put on one zero, their energies agreed within 0.13 meV per atom in nine of ten, but about one magnetic run in fifty ended in another state."}, "structure": {"cell": {"a": 10.038, "b": 7.265, "c": 8.044, "beta": 128.76}, "sites": [["Ni", "2a", 0, 0, 0], ["Rh", "2b", 0, 0.5, 0], ["Rh", "4f", 0.25, 0.25, 0.5], ["Se", "4i", 0.0352, 0, 0.3238], ["Se", "4i", 0.4647, 0, 0.6664], ["Se", "8j", 0.2063, 0.2431, 0.1624]], "relaxed_in": "r²SCAN+rVV10", "starting_structure": "a calculated one from the Alexandria database"}, "values": {"magnetic_order": "none", "kind_of_order_is_decided_in_this_method": true, "net_moment_μB_per_formula_unit": 0.0}, "ground_state": {"method": "r²SCAN+rVV10", "program": "dft", "energy_above_hull_meV_per_atom": 51}, "notes_on_the_results": {"notes": ["No lower state came from starting with parallel or opposed spins."]}}